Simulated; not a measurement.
{"formula": "KLuW2O8", "space_group": "C2/c", "property": "the optical frequencies, with the atoms that move in each", "method": {"name": "lattice dynamics at Γ, starting from the crystal as relaxed in HSE06+D3", "program": "our DFT code", "run_in": "HSE06+D3", "as_run": ["Our DFT code calculated the vibrations at Γ by perturbation theory in HSE06+D3, for the relaxed crystal. The force constants come from a coarser k-mesh than usual, and are corrected by the change that r²SCAN shows between the two."], "in_general": "The harmonic frequencies at the zone centre of the primitive cell are calculated in the ground state's own method and magnetic order, for a metal or an insulator. They leave out the longitudinal shift, anharmonicity and the rest of the zone, so they can't show that a crystal is stable. Against 15 or more crystals' measurements, r²SCAN's and HSE06's highest frequency was typically 2 or 3% off, more if soft. Our DFT code gives the force constants, or VASP the forces on displaced atoms, from which our own scripts take them. The scripts impose the crystal's symmetry and the acoustic sum rule, and find the modes."}, "notes": ["Our DFT code calculated the vibrations at Γ by perturbation theory in HSE06+D3, for the relaxed crystal. The force constants come from a coarser k-mesh than usual, and are corrected by the change that r²SCAN shows between the two."], "values": {"lowest_optical_vibration_at_Γ_in_cm⁻¹": 66, "highest_vibration_at_Γ_without_the_longitudinal_shift_in_cm⁻¹": 975}, "structure": {"cell": {"a": 10.54, "b": 10.195, "c": 7.417, "beta": 130.75}, "sites": [["K", "4e", 0, 0.2021, 0.25], ["Lu", "4e", 0, 0.7727, 0.25], ["W", "8f", 0.1981, 0.5, 0.2351], ["O", "8f", 0.0223, 0.3905, 0.9686], ["O", "8f", 0.1247, 0.0838, 0.6871], ["O", "8f", 0.1924, 0.4244, 0.4462], ["O", "8f", 0.2216, 0.1583, 0.1227]], "relaxed_in": "HSE06+D3", "starting_structure": "a measured one from the Crystallography Open Database"}, "notes_on_the_results": {"notes": ["Optical vibrations at Γ in cm⁻¹, each with the element that has the largest share of its kinetic energy: 66 (56% Lu), 88 (81% W), 100 (51% Lu), 102 (48% W), 106 (41% W), 111 (57% Lu), 114 (52% W), 115 (54% Lu), 119 (83% K), 122 (52% W), 133 (81% K), 135 (51% K), 144 (68% K), 151 (71% W), 160 (69% K), 161 (48% K), 165 (88% O), 176 (68% W), 180 (82% O), 183 (88% O), 193 (46% W), 203 (52% W), 207 (92% O), 225 (43% O), 231 (51% O), 240 (92% O), 240 (87% O), 267 (87% O), 269 (62% O), 290 (91% O), 290 (81% O), 295 (99% O), 305 (96% O), 308 (95% O), 311 (99% O), 325 (90% O), 337 (95% O), 352 (93% O), 357 (87% O), 359 (95% O), 379 (88% O), 383 (94% O), 390 (94% O), 407 (94% O), 419 (88% O), 430 (96% O), 443 (96% O), 448 (98% O), 453 (99% O), 466 (99% O), 478 (88% O), 541 (100% O), 544 (100% O), 620 (91% O), 637 (91% O), 694 (98% O), 700 (97% O), 736 (95% O), 760 (95% O), 781 (93% O), 790 (93% O), 797 (91% O), 799 (92% O), 831 (91% O), 861 (93% O), 915 (99% O), 947 (97% O), 961 (98% O), 975 (97% O). In a polar crystal these are the transverse frequencies.", "Each element's frequency in cm⁻¹, if one of its atoms moved in every primitive cell, all in step, with the other atoms held, as a root mean square over sites and directions: K 139, Lu 142, W 277 and O 537. The root mean square of all the frequencies at Γ, with the three acoustic ones as zero, is 457 cm⁻¹."]}, "run_times": {"this_calculation": ["Our DFT code, HSE06+D3 DFPT Γ-point phonons with their ground state (24 atoms, 16 k-points): 10 min on 16 vCPUs (AMD EPYC).", "Our DFT code, r²SCAN DFPT Γ-point phonons with their ground state, 2 runs (24 atoms): 23 s (16 k-points) and 42 s (32 k-points) on 16 vCPUs.", "Together these used 3.0 vCPU-hours."]}}